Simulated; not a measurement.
{"formula": "Rb2Tl2HgBr6", "space_group": "C2/m", "property": "Bader charges", "method": {"name": "r²SCAN+rVV10, with Bader's analysis of the density", "program": "our DFT code", "known_error": "In our tests on over 100 crystals, our DFT code's and VASP's mean charges of an element differed by 0.01 e in the median, and by about 0.3 e at most, in perchlorates, where our DFT code's match a calculation with all the electrons."}, "notes": ["A Bader charge is not an oxidation state: in a salt it's usually smaller, and in an alloy it also counts how the atoms share the space.", "Our own script averages the atoms' charges, and gives any maximum of the density on a bond between two like atoms of a non-metal or metalloid to those atoms.", "The values leave out spin–orbit coupling.", "The remaining notes are on the crystal's structure and ground state.", "Without spin–orbit coupling, the gap in r²SCAN+rVV10 of a halide of Tl or Pb is typically about 10% too narrow."], "structure": {"cell": {"a": 8.446, "b": 13.431, "c": 7.627, "beta": 110.3}, "sites": [["Rb", "4g", 0, 0.3426, 0], ["Tl", "4h", 0, 0.1853, 0.5], ["Hg", "2a", 0, 0, 0], ["Br", "4i", 0.1894, 0, 0.7551], ["Br", "8j", 0.221, 0.1458, 0.2308]], "relaxed_in": "r²SCAN+rVV10", "starting_structure": "a calculated one from the Alexandria database"}, "values": {"mean_charges_e": {"Rb": 0.84, "Tl": 0.67, "Hg": 0.78, "Br": -0.63}, "mean_basin_volumes_Å3": {"Rb": 28.6, "Tl": 33.5, "Hg": 21.6, "Br": 39.8}}, "ground_state": {"method": "r²SCAN+rVV10", "program": "our DFT code", "energy_above_hull_meV_per_atom": 69, "magnetic_order": "none"}, "notes_on_the_results": {"notes": ["The basins leave out 5% of the cell, where the density is under 0.001 electrons per bohr³."]}, "run_times": {"this_property": ["Our DFT code, r²SCAN+rVV10 single point with Bader charges (11 atoms, 96 k-points): 19 s on 16 vCPUs (Intel Xeon)."]}}